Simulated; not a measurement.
{"property": "hyperfine couplings of a paramagnetic defect, as ESR and ENDOR would see them", "host": "θ-Al₂O₃", "formula": "Al2O3", "defect": "F on a site of O next to Mg on a site of Al", "symbol": "F_O–Mg_Al", "charge": 1, "spin_S": "1/2", "lies_on": "site 1 of O's 3 kinds (3 Al at a mean 1.83 Å in the crystal) and site 2 of Al's 2 kinds (6 O at a mean 1.93 Å in the crystal)", "method": "Every coupling is calculated by DFT, and not measured, in the plane-wave PAW program VASP 6.6.1 (a patched build), with the tensors as in Szász, Hornos, Marsman and Gali (Phys. Rev. B 88, 075202). Each is under its method's name: the screened hybrid HSE06; DD-PBE0, an unscreened hybrid with a share of 1/ε∞ = 0.332 of exact exchange (with ε∞ from r²SCAN in our DFT code); the meta-GGA r²SCAN; or the GGA PBEsol. With less exact exchange a trapped carrier tends to spread further. The cell has 190 sites, on r²SCAN's lattice from our DFT code, with the Γ point alone, a cutoff of 405 eV and the PAW files Al_GW, F, Mg_pv and O. The starting structure and the spin came from an earlier search over sites, shapes and spins, in r²SCAN and HSE06 in our DFT code. HSE06 relaxed it at that spin, aiming at forces under 0.05 eV/Å. Each method was then made self-consistent at that one structure and spin, from HSE06's orbitals. The contact term includes VASP's perturbative term for the core's polarisation at F and O, which VASP finds with a GGA's potential in every method. It leaves out the frozen core's polarisation at Al and Mg. The calculation is scalar-relativistic, with no spin–orbit coupling, and so has no g shift and no orbital term. It has no vibrations either. Nuclear spins, moments and abundances are from EasySpin's table, after Stone (IAEA INDC(NDS)-0658 and 0650).", "lab_check": "For nuclei other than transition-metal guests' own, the method passed its check against 73 measured couplings of 45 centres: HSE06's median error in a coupling's size was 7%, with 65 within 30%. DD-PBE0's was 7%, r²SCAN's 10% and PBEsol's 19%. HSE06's median error in 16 measured quadrupole couplings' sizes was 8%, and 58 of 71 centres had the point group of their source's model. Signs weren't checked, and many of the measured values were read from abstracts or from others' tables. Another 8 measured centres have no finished calculation.", "known_error": "In tests in HSE06 on a few centres, the largest coupling of the atom with the most spin changed by up to 7% in a cell twice as large (5 centres, in SiC, AlN, Si₃N₄ and HfO₂), by up to 3% with a higher cutoff and finer grids (9 centres), and by under 1% when relaxed further (10). In the first two of those tests, weaker couplings changed by up to 11% and 6%. All of those were at the Γ point. For five more centres in smaller cells of InGaZnO₄, In₂O₃ and ZnO, three of them at a mean-value point, the higher cutoff and finer grids changed none by over 4%. In narrower gaps the spin reaches further, and the errors are larger: for Se⁺ in Si, in PBEsol, 512 sites on a mesh changed the nearest Si's coupling by about 20%, and a weaker one by over a factor of two. Each PAW file was tested on a few small radicals or free ions, against all-electron X2C in PySCF in the same functional, with the coupling's operator by our own code. Each isotope below has VASP's error in a for the worst test with s-like spin, and for the worst with pure p or d spin, whose a comes from polarisation alone, where there was such a test. Those errors are percentages of the all-electron HSE06 value, and a positive one lies on the side away from zero. With p or d spin, much of r²SCAN's and PBEsol's difference from HSE06 in a is this error in the core's treatment, so b and the atoms' spins compare the functionals more fairly. The field gradients weren't tested in that way. Quadrupole couplings of B, Zn, Ga, Ge and In may be somewhat off. Searching 61 defects again, with three times the random moves, found a lower state at 7 of their 183 stable charges (4%).", "definitions": "Couplings are for H = S·A·I, with the state's whole spin S, and include the sign of the isotope's magnetic moment. The isotropic part a is the contact term. The axial part b is half of the dipolar principal value of largest size, so an axial tensor has a + 2b along its axis and a − b across it. At g = 2, 28.0 MHz splits a line by 1 mT. Vzz is the electric field gradient's principal value of largest size, and η is |Vxx − Vyy|/|Vzz|. In the methods other than HSE06, b and Vzz are from the principal values whose axes lie nearest to HSE06's. An atom's spin is the net spin, in electrons, of all the space that is nearer to it than to any other atom, so a vacancy's is shared among its neighbours. The parts by angular momentum are those within its PAW sphere, which misses much of a diffuse orbital and can take in some of a neighbour's. Places are in Å from the defect's middle. They and the axes are in the Cartesian frame of the primitive cell below. A small v is a vacancy.", "notes": ["DD-PBE0 gathers the spin more tightly, and has a force of 0.3 eV/Å at this structure. In a host that screens so weakly HSE06 can still spread a hole too far.", "The quadrupole coupling of Al may be somewhat too small, through its PAW file."], "structure_in_HSE06": {"in_words": "One F lies on a 3-fold site of O, with 2 Al at 1.78 to 2.09 Å and 1 Mg at 2.13 Å. One Mg lies on a 6-fold site of Al, with 5 O at 1.93 to 2.10 Å and 1 F at 2.13 Å. Those two atoms are 2.13 Å apart.", "atoms_as_element_x_y_z_spin": ["F -0.20 0.77 0.70 0.00", "Mg 0.20 -0.77 -0.70 0.00", "Al 0.27 0.71 2.42 0.00", "O 2.05 -0.76 -0.16 0.03", "O -1.75 -0.76 -1.21 0.01", "O 0.29 0.82 -1.94 0.00", "O 0.28 -2.35 -1.98 0.00", "Al 0.18 2.27 -0.70 0.00", "O -0.14 -2.34 0.66 0.80"]}, "spin_on_all_atoms_by_element": {"HSE06": {"Al": -0.01, "F": 0.0, "Mg": 0.0, "O": 1.02}, "DD-PBE0": {"Al": -0.01, "F": 0.0, "Mg": 0.0, "O": 1.02}, "r²SCAN": {"Al": -0.02, "F": 0.0, "Mg": 0.0, "O": 1.02}, "PBEsol": {"Al": -0.01, "F": 0.0, "Mg": 0.0, "O": 1.01}}, "isotopes": {"¹⁹F": {"I": "1/2", "γ/2π_MHz/T": 40.078, "natural_abundance_percent": 100.0, "tests_on_radicals": {"with s-like spin": {"all_electron_a_in_HSE06_MHz": 999, "VASP's_error_percent": {"HSE06": -1, "r²SCAN": 7, "PBEsol": 0}}, "with pure p spin": {"all_electron_a_in_HSE06_MHz": 153, "VASP's_error_percent": {"HSE06": 32, "r²SCAN": 205, "PBEsol": 59}}, "VASP's_error_in_b_in_HSE06_percent": 1}}, "²⁵Mg": {"I": "5/2", "γ/2π_MHz/T": -2.608, "Q_barn": 0.199, "natural_abundance_percent": 10.0, "tests_on_radicals": {"with s-like spin": {"all_electron_a_in_HSE06_MHz": -177, "VASP's_error_percent": {"HSE06": 0, "r²SCAN": -6, "PBEsol": 0}}, "VASP's_error_in_b_in_HSE06_percent": 1}}, "¹⁷O": {"I": "5/2", "γ/2π_MHz/T": -5.774, "Q_barn": -0.0256, "natural_abundance_percent": 0.038, "tests_on_radicals": {"with s-like spin": {"all_electron_a_in_HSE06_MHz": -275, "VASP's_error_percent": {"HSE06": 3, "r²SCAN": 15, "PBEsol": 6}}, "with pure p spin": {"all_electron_a_in_HSE06_MHz": -58.8, "VASP's_error_percent": {"HSE06": 5, "r²SCAN": 69, "PBEsol": 19}}, "VASP's_error_in_b_in_HSE06_percent": 2}}, "²⁷Al": {"I": "5/2", "γ/2π_MHz/T": 11.103, "Q_barn": 0.1466, "natural_abundance_percent": 100.0, "tests_on_radicals": {"with s-like spin": {"all_electron_a_in_HSE06_MHz": 640, "VASP's_error_percent": {"HSE06": -1, "r²SCAN": -5, "PBEsol": 0}}, "with pure p spin": {"all_electron_a_in_HSE06_MHz": -118, "VASP's_error_percent": {"HSE06": 4, "r²SCAN": 11, "PBEsol": -4}}, "VASP's_error_in_b_in_HSE06_percent": 0}}}, "about_the_shells": "No symmetry was imposed on the runs. The approximate point group has those of the crystal's operations that keep the nearby atoms within 0.07 Å (0.2 Å in a flexible network, if its bonds match), and the main spins and their couplings within 15%, in HSE06 or on a mesh if one was run. Spins and tensors are averaged over it, since the supercell and its k-point often have less symmetry than the defect. Where they split like nuclei by more than that, the group found is too low. A shell is the nuclei of one element that lie about as far from the defect's middle and whose principal values match within about 5% of the largest, by symmetry or by chance. Its values are their mean, and its place, neighbours and axis are those of one of them. Only the defect's own atoms, those with the most spin and the most strongly coupled are given, and none that lies nearly as close to the defect's image in the next cell. The values are for one frozen structure, whose spin can be gathered on fewer atoms than ESR finds. A real centre that hops or tunnels between like distortions shows their average, and one on another of the host's sites may differ.", "approximate_point_group": "C1", "shells": [{"nucleus": "¹⁹F", "count": 1, "role": "the defect's own", "place_Å": "-0.20 0.77 0.70", "from_the_nearest_atom_with_the_most_spin_Å": 3.11, "neighbours": "2 Al at 1.78 to 2.09 Å and 1 Mg at 2.13 Å", "spin_on_each_atom": {"HSE06": -0.001, "DD-PBE0": -0.001, "r²SCAN": -0.001, "PBEsol": 0.0}, "isotropic_a_MHz": {"HSE06": -3.06, "DD-PBE0": -2.81, "r²SCAN": -3.26, "PBEsol": -2.81}, "core's_part_of_a_in_HSE06_MHz": 0.2, "axial_b_MHz": {"HSE06": 1.45, "DD-PBE0": 1.6, "r²SCAN": 0.93, "PBEsol": 0.83}, "principal_values_in_HSE06_MHz": [-4.87, -4.16, -0.16], "axis_of_b_in_HSE06": "-0.17 0.99 0.00"}, {"nucleus": "²⁵Mg", "count": 1, "role": "the defect's own", "place_Å": "0.20 -0.77 -0.70", "from_the_nearest_atom_with_the_most_spin_Å": 2.1, "neighbours": "5 O at 1.93 to 2.10 Å and 1 F at 2.13 Å", "spin_on_each_atom": {"HSE06": -0.004, "DD-PBE0": -0.004, "r²SCAN": -0.004, "PBEsol": -0.002}, "spin_in_its_sphere_in_HSE06": {"s": -0.001, "p": -0.001}, "isotropic_a_MHz": {"HSE06": 2.07, "DD-PBE0": 2.06, "r²SCAN": 1.8, "PBEsol": 1.51}, "axial_b_MHz": {"HSE06": -0.27, "DD-PBE0": -0.29, "r²SCAN": -0.16, "PBEsol": -0.13}, "principal_values_in_HSE06_MHz": [2.35, 2.32, 1.54], "axis_of_b_in_HSE06": "0.16 0.79 -0.59", "quadrupole_coupling_eQVzz/h_MHz": {"HSE06": -12.1, "DD-PBE0": -12.4, "r²SCAN": -11.4, "PBEsol": -10.1}, "η_in_HSE06": 0.75}, {"nucleus": "¹⁷O", "count": 1, "role": "the one with the most spin in HSE06", "place_Å": "-0.14 -2.34 0.66", "neighbours": "2 Al at 1.83 to 1.98 Å and 1 Mg at 2.10 Å", "spin_on_each_atom": {"HSE06": 0.801, "DD-PBE0": 0.863, "r²SCAN": 0.595, "PBEsol": 0.444}, "spin_in_its_sphere_in_HSE06": {"s": 0.012, "p": 0.644}, "isotropic_a_MHz": {"HSE06": -50.9, "DD-PBE0": -59.1, "r²SCAN": -73.3, "PBEsol": -18.2}, "core's_part_of_a_in_HSE06_MHz": 102, "axial_b_MHz": {"HSE06": -121, "DD-PBE0": -129, "r²SCAN": -91.1, "PBEsol": -65.8}, "principal_values_in_HSE06_MHz": [-293, 70.7, 70.0], "axis_of_b_in_HSE06": "1.00 0.00 -0.04", "quadrupole_coupling_eQVzz/h_MHz": {"HSE06": -13.7, "DD-PBE0": -14.9, "r²SCAN": -9.38, "PBEsol": -6.02}, "η_in_HSE06": 0.3}, {"nucleus": "¹⁷O", "count": 1, "place_Å": "1.96 -3.65 -0.22", "from_the_nearest_atom_with_the_most_spin_Å": 2.63, "neighbours": "3 Al at 1.77 to 1.87 Å", "spin_on_each_atom": {"HSE06": 0.058, "DD-PBE0": 0.044, "r²SCAN": 0.075, "PBEsol": 0.075}, "spin_in_its_sphere_in_HSE06": {"s": 0.002, "p": 0.052}, "isotropic_a_MHz": {"HSE06": -10.4, "DD-PBE0": -10.9, "r²SCAN": -13.0, "PBEsol": -7.16}, "core's_part_of_a_in_HSE06_MHz": 8.38, "axial_b_MHz": {"HSE06": -10.4, "DD-PBE0": -8.31, "r²SCAN": -12.8, "PBEsol": -12.1}, "principal_values_in_HSE06_MHz": [-31.3, 0.11, -0.06], "axis_of_b_in_HSE06": "-0.65 0.38 0.66", "quadrupole_coupling_eQVzz/h_MHz": {"HSE06": 3.82, "DD-PBE0": 4.03, "r²SCAN": 3.19, "PBEsol": 2.95}, "η_in_HSE06": 0.38}, {"nucleus": "²⁷Al", "count": 1, "place_Å": "0.27 -2.24 2.44", "from_the_nearest_atom_with_the_most_spin_Å": 1.83, "neighbours": "4 O at 1.73 to 1.83 Å", "spin_on_each_atom": {"HSE06": -0.004, "DD-PBE0": -0.003, "r²SCAN": -0.004, "PBEsol": -0.002}, "spin_in_its_sphere_in_HSE06": {"s": -0.003, "p": -0.004, "d": 0.001}, "isotropic_a_MHz": {"HSE06": -22.0, "DD-PBE0": -23.0, "r²SCAN": -19.0, "PBEsol": -13.9}, "axial_b_MHz": {"HSE06": 1.3, "DD-PBE0": 1.42, "r²SCAN": 0.79, "PBEsol": 0.65}, "principal_values_in_HSE06_MHz": [-23.4, -23.3, -19.4], "axis_of_b_in_HSE06": "0.00 0.03 1.00", "quadrupole_coupling_eQVzz/h_MHz": {"HSE06": 10.5, "DD-PBE0": 10.9, "r²SCAN": 8.9, "PBEsol": 8.28}, "η_in_HSE06": 0.35}, {"nucleus": "¹⁷O", "count": 1, "place_Å": "-2.55 -3.64 1.75", "from_the_nearest_atom_with_the_most_spin_Å": 2.95, "neighbours": "3 Al at 1.76 to 1.89 Å", "spin_on_each_atom": {"HSE06": 0.036, "DD-PBE0": 0.025, "r²SCAN": 0.059, "PBEsol": 0.064}, "spin_in_its_sphere_in_HSE06": {"s": 0.001, "p": 0.033}, "isotropic_a_MHz": {"HSE06": -6.09, "DD-PBE0": -5.68, "r²SCAN": -9.63, "PBEsol": -5.07}, "core's_part_of_a_in_HSE06_MHz": 5.31, "axial_b_MHz": {"HSE06": -6.64, "DD-PBE0": -4.89, "r²SCAN": -10.0, "PBEsol": -10.2}, "principal_values_in_HSE06_MHz": [-19.4, 0.58, 0.51], "axis_of_b_in_HSE06": "0.93 0.28 -0.25", "quadrupole_coupling_eQVzz/h_MHz": {"HSE06": 2.42, "DD-PBE0": 2.61, "r²SCAN": 1.85, "PBEsol": 1.7}, "η_in_HSE06": 0.26}, {"nucleus": "²⁷Al", "count": 1, "place_Å": "0.15 -3.77 -0.67", "from_the_nearest_atom_with_the_most_spin_Å": 1.98, "neighbours": "6 O at 1.87 to 1.98 Å", "spin_on_each_atom": {"HSE06": -0.007, "DD-PBE0": -0.006, "r²SCAN": -0.006, "PBEsol": -0.004}, "spin_in_its_sphere_in_HSE06": {"s": -0.002, "p": -0.003, "d": -0.002}, "isotropic_a_MHz": {"HSE06": -15.0, "DD-PBE0": -15.1, "r²SCAN": -13.3, "PBEsol": -10.6}, "axial_b_MHz": {"HSE06": 1.0, "DD-PBE0": 1.11, "r²SCAN": 0.6, "PBEsol": 0.44}, "principal_values_in_HSE06_MHz": [-16.0, -16.0, -13.0], "axis_of_b_in_HSE06": "-0.23 0.72 0.65", "quadrupole_coupling_eQVzz/h_MHz": {"HSE06": 4.82, "DD-PBE0": 5.16, "r²SCAN": 3.65, "PBEsol": 3.07}, "η_in_HSE06": 0.22}, {"nucleus": "¹⁷O", "count": 1, "place_Å": "2.05 -0.76 -0.16", "from_the_nearest_atom_with_the_most_spin_Å": 2.82, "neighbours": "2 Al at 1.73 Å and 1 Mg at 1.93 Å", "spin_on_each_atom": {"HSE06": 0.028, "DD-PBE0": 0.021, "r²SCAN": 0.047, "PBEsol": 0.052}, "spin_in_its_sphere_in_HSE06": {"s": 0.001, "p": 0.025}, "isotropic_a_MHz": {"HSE06": -4.59, "DD-PBE0": -4.82, "r²SCAN": -6.52, "PBEsol": -2.95}, "core's_part_of_a_in_HSE06_MHz": 4.08, "axial_b_MHz": {"HSE06": -5.23, "DD-PBE0": -4.12, "r²SCAN": -7.88, "PBEsol": -8.22}, "principal_values_in_HSE06_MHz": [-15.0, 0.68, 0.6], "axis_of_b_in_HSE06": "0.68 0.41 -0.61", "quadrupole_coupling_eQVzz/h_MHz": {"HSE06": 3.18, "DD-PBE0": 3.28, "r²SCAN": 2.61, "PBEsol": 2.33}, "η_in_HSE06": 0.24}], "agreement_between_methods": {"about": "Each is against HSE06. The overlap is 1 − Σ|s − s′|/Σ(|s| + |s′|) over all atoms, and is 1 where their spins are the same. The counts and the mean are over the shells above that have a principal value of 5 MHz or more in HSE06, and the mean is of the changes' sizes, in the principal value whose axis lies nearest to that of HSE06's largest.", "DD-PBE0": {"overlap_of_the_atoms'_spins": 0.94, "shells_with_the_same_sign_of_a": "6 of 6", "same_strongest_shell": true, "mean_change_in_the_largest_principal_value_percent": 10}, "r²SCAN": {"overlap_of_the_atoms'_spins": 0.8, "shells_with_the_same_sign_of_a": "6 of 6", "same_strongest_shell": true, "mean_change_in_the_largest_principal_value_percent": 28}, "PBEsol": {"overlap_of_the_atoms'_spins": 0.65, "shells_with_the_same_sign_of_a": "6 of 6", "same_strongest_shell": true, "mean_change_in_the_largest_principal_value_percent": 30}}, "host_crystal": {"space_group": "C2/m", "primitive_cell_Å": ["0.0000 2.9100 0.0000", "-1.3533 0.0000 5.4554", "5.9045 -1.4550 -0.0128"], "supercell_matrix": [[4, -1, 0], [1, -1, -2], [3, 2, 1]], "nearest_image_Å": 12.9}, "run_times": ["a rough start in PBEsol or PBEsol+U, an HSE06 relaxation, and the couplings in HSE06 and then in the three other methods, in VASP (190 atoms): 6,127 s on 16 vCPUs (AMD EPYC)."]}